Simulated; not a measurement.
{"step": "SiBrCl2* → SiBrCl* + Cl*", "face": "tetragonal MoSi₂(110)", "about": "Part of a network of reactions for the thermal atomic layer deposition of MoSi2 on itself. The slab was cut from the crystal at rev-vdW-DF2's lattice (a = 3.215, c = 7.867 Å), and is 6.8 Å thick, with its lowest 50% of atoms held and Mo and Si outermost. In rev-vdW-DF2 its surface energy is 8% above that of the lowest face that was tried, (112), at chemical potentials midway between those of the film's equilibria with its two neighbouring solids. In rev-vdW-DF2's tests of this slab with Cl, CO and an adatom, a finer k-mesh than the energies' moved an energy of adsorption by up to 0.005 eV (0.2%), a wider cell (where the site was the same) by 0.007 eV (0.3%), and more held layers by 0.04 eV (2.1%), where the percentages are of those energies' mean size. The film is taken to be this form of the crystal, though it may grow in another, or be amorphous.", "method": "Plane-wave PAW DFT in our DFT code. rev-vdW-DF2 made the structures and vibrations, from starts that learned potentials proposed, and r²SCAN+rVV10, optB88-vdW and RPBE are single points on those structures. optB88-vdW is close kin to rev-vdW-DF2, so their agreement shows little, and RPBE has no dispersion, so it binds large fragments too weakly. A star marks what is adsorbed. Each fragment is alone in its cell on a clean face, where a film that grows is crowded and rough. Energies are electronic, with no zero-point energy unless they say so. The slab is Mo28Si56, with its lowest 42 atoms held, in a cell of 1.25 nm² by 25 Å, with a dipole correction. Its k-mesh is 2×2 shifted for structures and 3×3 for energies, which are extrapolated from a Gaussian smearing of 0.2 eV. Each energy had a search for lower electronic states. rev-vdW-DF2's also tested for a magnet, and the other methods have spin only where it found one. Wavenumbers are with the slab held still, so by the reduced mass the stretch of a bond to one of its atoms is too low, by up to about half where that atom is much the lighter. Reactants and products are each at their lowest found, and apart, from runs that aren't among those timed here. Atoms count as bonded within 1.22 times the sum of their covalent radii plus 0.1 Å, and hollows of different stacking aren't told apart.", "search": "The learned potential PET-MAD began 18 scans and 40 guesses with the bonds half made, and refined the lowest, which it also tried at 24 other places. Another learned potential climbed from 32 copies of the lowest tops. DFT tried 4 of the lowest paths, and a lower one may exist. Moves between sites and conformers are taken to be faster than the step. One calculator jumped between all these structures, which is the likely cause of any warning on its trajectory's energy.", "known_errors": ["Against 15 barriers of small molecules on Ru, Rh, Ir and NiAl, derived from measurements (three are those of functionals that match molecular beams, one of them RPBE), the mean absolute error was 0.41 eV (46% of the mean size) in rev-vdW-DF2, 0.50 (55%) in r²SCAN+rVV10, 0.35 (39%) in optB88-vdW and 0.16 (18%) in RPBE. On average rev-vdW-DF2 put the 7 from the gas 0.56 eV (77%) too low, the 5 splittings on the surface 0.29 eV (31%) too low and the 3 recombinations 0.28 eV (22%) too high. In rev-vdW-DF2, 29 differences between them of over 0.2 eV (0.87 on average) were 58% off, and 86% had the right sign. So rev-vdW-DF2 missed our pass mark (0.2 eV and 25%, with differences under 50% off and 85% right in sign). RPBE met it. Trends between faces are barely tested. No measured case had a halogen, a precursor or a large ligand, or was on Mo or a silicide.", "A random 162 steps were searched again on PET-MAD alone, about three times as hard and from another seed. In rev-vdW-DF2 its top was over 0.1 eV lower (about 14% of a typical barrier) in 24, and that much higher in 11. Only 10 of the lower ones were converged saddles that lead to the products, and those were at most 0.5 eV lower.", "As a test of the program alone, VASP made r²SCAN+rVV10 single points on the same structures for 1099 steps of smaller fragments without spin. Its barriers differed from our DFT code's by a mean 0.004 eV (0.6% of their mean size), and by at most 0.03."], "outcome": "The top is a saddle that was converged on DFT's forces, with a negative curvature along its mode. DFT relaxations from its two sides gave the structures before and after it. Those could stop at 0.05 eV/Å, so either may be a shelf and no true minimum.", "top_above_the_reactants_eV": {"rev-vdW-DF2": 0.12, "r²SCAN+rVV10": 0.16, "optB88-vdW": 0.11, "RPBE": 0.12, "range": "0.05 eV, 39% of their mean size (0.05 eV without RPBE)"}, "reaction_energy_eV": {"rev-vdW-DF2": -0.09, "r²SCAN+rVV10": -0.27, "optB88-vdW": -0.11, "RPBE": -0.23, "range": "0.18 eV, 103% of their mean size (0.18 eV without RPBE)", "signs": "agree"}, "rates": {"about": "By transition-state theory, at kT/h over the highest in free energy of the top and the two sides, with no tunnelling, diffusion or count of equivalent paths. Where two fragments meet, a constant is per site, and is to be multiplied by both coverages. The adsorbate's atoms vibrate harmonically on a rigid slab, with imaginary modes and those under 50 cm⁻¹ raised to that, which understates the entropy of what is loosely bound.", "°C": [200, 300, 400], "forward": {"rev-vdW-DF2_zero_point_change_to_the_top_eV": -0.01, "rev-vdW-DF2_prefactor_over_the_top_at_300_°C_per_s": "4.4e+12", "log10_rate_constant_per_s": {"rev-vdW-DF2": [11.4, 11.6, 11.8], "r²SCAN+rVV10": [11.0, 11.3, 11.5], "optB88-vdW": [11.5, 11.8, 11.9], "RPBE": [11.5, 11.7, 11.8], "range": [0.5, 0.5, 0.4], "range_without_RPBE": [0.5, 0.5, 0.4]}}, "backward": {"rev-vdW-DF2_zero_point_change_to_the_top_eV": -0.01, "rev-vdW-DF2_prefactor_over_the_top_at_300_°C_per_s": "1.8e+12", "log10_rate_constant_per_s": {"rev-vdW-DF2": [10.1, 10.5, 10.7], "r²SCAN+rVV10": [7.8, 8.6, 9.1], "optB88-vdW": [10.1, 10.5, 10.8], "RPBE": [8.6, 9.3, 9.7], "range": [2.3, 1.9, 1.7], "range_without_RPBE": [2.3, 1.9, 1.7]}}}, "in_rev-vdW-DF2": {"apart": {"SiBrCl2*": "Cl to 1 Mo; Si to 1 Mo and 1 Si; Br to 1 Mo", "Cl*": "Cl to 1 Mo", "SiBrCl*": "Si to 2 Mo and 2 Si; Br to 1 Mo"}, "along_the_path": {"before": {"eV_against_the_top_on_the_structures_mesh": -0.1, "parting_Si2–Cl3_Å": 2.35, "bonded": "Si to 1 Mo and 1 Si; Cl to 1 Mo; Br to 1 Mo"}, "top": {"eV_against_the_top_on_the_structures_mesh": 0.0, "parting_Si2–Cl3_Å": 3.32, "bonded": "Si to 1 Mo and 1 Si; Cl to 1 Mo; Br to 1 Mo"}, "after": {"eV_against_the_top_on_the_structures_mesh": 0.0, "parting_Si2–Cl3_Å": 3.71, "bonded": "Si to 1 Mo and 1 Si; Cl to 1 Mo; Br to 1 Mo"}}, "at_the_top": {"bonds_to_the_slab_Å": {"Si2–Mo(s)": [2.4], "Si2–Si(s)": [2.83], "Cl3–Mo(s)": [2.45], "Br4–Mo(s)": [2.76]}, "own_bonds_Å": {"Cl1–Si2": 2.07, "Si2–Br4": 2.47}, "bader_charge_e": -0.76, "bader_charges_e": {"Cl1": -0.71, "Si2": 1.04, "Cl3": -0.58, "Br4": -0.5}, "work_function_eV": {"clean": 4.45, "with_it": 4.95}, "d_band_centre_of_the_bonded_atoms_when_clean_eV": -0.11, "largest_move_of_a_slab_atom_Å": 0.18, "wavenumbers_cm-1": "18i 35 57 65 89 111 129 164 168 248 268 536", "structure_Å": "Cl1 0.00 0.00 4.14; Si2 0.17 0.54 2.15; Cl3 -2.76 2.10 2.37; Br4 0.86 2.88 2.55; Si(s) -0.71 1.92 -0.16; Mo(s) 0.17 -0.48 -0.03; Mo(s) -3.23 2.36 -0.02; Mo(s) 1.02 3.81 -0.05"}}, "run_times": ["a search for a fragment's poses with the learned potential PET-MAD (88 atoms): 403 s on 16 vCPUs (AMD EPYC).", "a search for a step's saddles with the learned potential PET-MAD (88 atoms): 597 s on 16 vCPUs (Intel Xeon).", "rev-vdW-DF2 search for a saddle and its ends in our DFT code, with the learned potential PET-MAD choosing the steps, 2 runs (88 atoms): 280 to 509 s each on 16 vCPUs (AMD EPYC, Intel Xeon).", "rev-vdW-DF2 relaxation of a slab in our DFT code (84 atoms): 23 s on 16 vCPUs (AMD EPYC).", "rev-vdW-DF2 single point on a slab in our DFT code, with a search for lower electronic states, 3 runs (84 to 88 atoms): 23 to 313 s each on 16 vCPUs (AMD EPYC).", "r²SCAN+rVV10 single point on a slab in our DFT code, with a search for lower electronic states, 2 runs (84 to 88 atoms): 89 to 141 s each on 16 vCPUs (AMD EPYC, Intel Xeon).", "optB88-vdW single point on a slab in our DFT code, with a search for lower electronic states, 2 runs (84 to 88 atoms): 34 to 66 s each on 16 vCPUs (AMD EPYC, Intel Xeon).", "RPBE single point on a slab in our DFT code, with a search for lower electronic states, 2 runs (84 to 88 atoms): 37 to 58 s each on 16 vCPUs (AMD EPYC, Intel Xeon).", "searches for saddles and their ends with a learned potential, and not DFT (88 atoms): 16 s on one shared H100.", "rev-vdW-DF2 force constants of an adsorbate by finite differences in our DFT code (88 atoms): 341 s on 16 vCPUs (AMD EPYC)."]}